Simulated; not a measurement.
{"formula": "Y3TaO7", "space_group": "Cmcm", "property": "shifts of the vibrations at Γ with pressure", "method": {"name": "harmonic modes at Γ, from force constants by perturbation theory in r²SCAN, in cells with 2% less and more volume, with the shape and atoms relaxed", "program": "The DFT code, with our own scripts for the modes and their slopes", "known_error": "In our tests on 14 insulators without moments, half of 62 measured slopes, all under 10 cm⁻¹ per GPa, were met within 0.4, and nine in ten within 1.1."}, "notes": ["A Grüneisen parameter is −d ln ν/d ln V, and a slope is that times the frequency over the bulk modulus, both at zero pressure and 0 K.", "A line whose frequency is imaginary or zero is given no shift.", "In our tests, two codes' Grüneisen parameters differed by up to 0.15 for lines above 170 cm⁻¹, and mostly by up to 0.4 for those from 90 to 150, and none under 90 was compared. For a line near 90 cm⁻¹ that pressure softens fast, they were −5.9 and −4.4.", "Polar modes are taken at their transverse frequencies.", "A negative frequency is an imaginary one.", "The values leave out spin–orbit coupling.", "The remaining notes are on the crystal's structure and ground state.", "In a wide-gap oxide of Ti, V, Nb, Ta, Mo or W, the gap in r²SCAN is typically 0 to 15% below the measured edge of absorption, by our tests.", "With spin–orbit coupling a gap in r²SCAN is usually too narrow, so it needn't be nearer the real one than the gap without."], "caution": "Some of these results are doubtful; see the notes after them.", "structure": {"cell": {"a": 7.405, "b": 10.488, "c": 7.466}, "sites": [["Y", "4a", 0, 0, 0], ["Y", "8g", 0.2329, 0.267, 0.25], ["Ta", "4b", 0, 0.5, 0], ["O", "4c", 0, 0.138, 0.25], ["O", "4c", 0, 0.4342, 0.25], ["O", "4c", 0, 0.8709, 0.25], ["O", "16h", 0.1968, 0.3754, 0.532]], "relaxed_in": "r²SCAN", "starting_structure": "a calculated one from the Materials Project"}, "values": {"highest_mode_slope_cm-1_per_GPa": null, "highest_mode_gruneisen_parameter": null, "least_gruneisen_parameter_of_modes_from_50_cm-1": null, "modes": [{"frequency_cm-1": -69, "symmetry": "Au", "allowed_in": "neither Raman nor infrared", "gruneisen_parameter": null, "slope_cm-1_per_GPa": null, "kinetic_energy_and_motion": "Y 85%"}, {"frequency_cm-1": -39, "symmetry": "B3u", "allowed_in": "infrared", "gruneisen_parameter": null, "slope_cm-1_per_GPa": null, "kinetic_energy_and_motion": "Y 78%, O 22%"}, {"frequency_cm-1": 87, "symmetry": "B1u", "allowed_in": "infrared", "gruneisen_parameter": null, "slope_cm-1_per_GPa": null, "kinetic_energy_and_motion": "Y 63%, Ta 29%"}, {"frequency_cm-1": 94, "symmetry": "B2u", "allowed_in": "infrared", "gruneisen_parameter": null, "slope_cm-1_per_GPa": null, "kinetic_energy_and_motion": "Y 62%, Ta 28%"}, {"frequency_cm-1": 101, "symmetry": "B1u", "allowed_in": "infrared", "gruneisen_parameter": null, "slope_cm-1_per_GPa": null, "kinetic_energy_and_motion": "Ta 49%, Y 35%, O 16%"}, {"frequency_cm-1": 107, "symmetry": "Au", "allowed_in": "neither Raman nor infrared", "gruneisen_parameter": null, "slope_cm-1_per_GPa": null, "kinetic_energy_and_motion": "Y 56%, Ta 28%, O 16%"}, {"frequency_cm-1": 113, "symmetry": "B3u", "allowed_in": "infrared", "gruneisen_parameter": null, "slope_cm-1_per_GPa": null, "kinetic_energy_and_motion": "Y 66%, Ta 19%, O 16%"}, {"frequency_cm-1": 132, "symmetry": "B1g", "allowed_in": "Raman", "gruneisen_parameter": null, "slope_cm-1_per_GPa": null, "kinetic_energy_and_motion": "Y 85%"}, {"frequency_cm-1": 140, "symmetry": "B1u", "allowed_in": "infrared", "gruneisen_parameter": null, "slope_cm-1_per_GPa": null, "kinetic_energy_and_motion": "Ta 42%, Y 30%, O 29%"}, {"frequency_cm-1": 146, "symmetry": "Au", "allowed_in": "neither Raman nor infrared", "gruneisen_parameter": null, "slope_cm-1_per_GPa": null, "kinetic_energy_and_motion": "Ta 46%, Y 39%"}, {"frequency_cm-1": 155, "symmetry": "B2g", "allowed_in": "Raman", "gruneisen_parameter": null, "slope_cm-1_per_GPa": null, "kinetic_energy_and_motion": "O 81%, Y 19%"}, {"frequency_cm-1": 157, "symmetry": "B1g", "allowed_in": "Raman", "gruneisen_parameter": null, "slope_cm-1_per_GPa": null, "kinetic_energy_and_motion": "Y 63%, O 37%"}, {"frequency_cm-1": 165, "symmetry": "B1u", "allowed_in": "infrared", "gruneisen_parameter": null, "slope_cm-1_per_GPa": null, "kinetic_energy_and_motion": "Y 94%"}, {"frequency_cm-1": 174, "symmetry": "Ag", "allowed_in": "Raman", "gruneisen_parameter": null, "slope_cm-1_per_GPa": null, "kinetic_energy_and_motion": "Y 94%"}, {"frequency_cm-1": 183, "symmetry": "B2u", "allowed_in": "infrared", "gruneisen_parameter": null, "slope_cm-1_per_GPa": null, "kinetic_energy_and_motion": "O 58%, Y 26%, Ta 16%"}, {"frequency_cm-1": 185, "symmetry": "B3u", "allowed_in": "infrared", "gruneisen_parameter": null, "slope_cm-1_per_GPa": null, "kinetic_energy_and_motion": "Y 62%, Ta 24%"}, {"frequency_cm-1": 188, "symmetry": "B1u", "allowed_in": "infrared", "gruneisen_parameter": null, "slope_cm-1_per_GPa": null, "kinetic_energy_and_motion": "O 65%, Ta 33%"}, {"frequency_cm-1": 196, "symmetry": "B1g", "allowed_in": "Raman", "gruneisen_parameter": null, "slope_cm-1_per_GPa": null, "kinetic_energy_and_motion": "O 56%, Y 44%"}, {"frequency_cm-1": 198, "symmetry": "B2u", "allowed_in": "infrared", "gruneisen_parameter": null, "slope_cm-1_per_GPa": null, "kinetic_energy_and_motion": "Ta 40%, Y 33%, O 28%"}, {"frequency_cm-1": 219, "symmetry": "B2g", "allowed_in": "Raman", "gruneisen_parameter": null, "slope_cm-1_per_GPa": null, "kinetic_energy_and_motion": "Y 79%, O 21%"}, {"frequency_cm-1": 225, "symmetry": "B3g", "allowed_in": "Raman", "gruneisen_parameter": null, "slope_cm-1_per_GPa": null, "kinetic_energy_and_motion": "Y 90%"}, {"frequency_cm-1": 231, "symmetry": "B2u", "allowed_in": "infrared", "gruneisen_parameter": null, "slope_cm-1_per_GPa": null, "kinetic_energy_and_motion": "Y 49%, Ta 36%, O 16%"}, {"frequency_cm-1": 233, "symmetry": "B2u", "allowed_in": "infrared", "gruneisen_parameter": null, "slope_cm-1_per_GPa": null, "kinetic_energy_and_motion": "Y 72%, O 18%"}, {"frequency_cm-1": 238, "symmetry": "Ag", "allowed_in": "Raman", "gruneisen_parameter": null, "slope_cm-1_per_GPa": null, "kinetic_energy_and_motion": "Y 78%, O 22%"}, {"frequency_cm-1": 241, "symmetry": "B1g", "allowed_in": "Raman", "gruneisen_parameter": null, "slope_cm-1_per_GPa": null, "kinetic_energy_and_motion": "O 99%"}, {"frequency_cm-1": 263, "symmetry": "B1u", "allowed_in": "infrared", "gruneisen_parameter": null, "slope_cm-1_per_GPa": null, "kinetic_energy_and_motion": "O 74%, Y 25%"}, {"frequency_cm-1": 265, "symmetry": "B3u", "allowed_in": "infrared", "gruneisen_parameter": null, "slope_cm-1_per_GPa": null, "kinetic_energy_and_motion": "O 89%"}, {"frequency_cm-1": 283, "symmetry": "Au", "allowed_in": "neither Raman nor infrared", "gruneisen_parameter": null, "slope_cm-1_per_GPa": null, "kinetic_energy_and_motion": "O 78%"}, {"frequency_cm-1": 287, "symmetry": "B2u", "allowed_in": "infrared", "gruneisen_parameter": null, "slope_cm-1_per_GPa": null, "kinetic_energy_and_motion": "O 62%, Y 37%"}, {"frequency_cm-1": 295, "symmetry": "Ag", "allowed_in": "Raman", "gruneisen_parameter": null, "slope_cm-1_per_GPa": null, "kinetic_energy_and_motion": "O 99%"}, {"frequency_cm-1": 304, "symmetry": "B1u", "allowed_in": "infrared", "gruneisen_parameter": null, "slope_cm-1_per_GPa": null, "kinetic_energy_and_motion": "O 95%"}, {"frequency_cm-1": 312, "symmetry": "B2u", "allowed_in": "infrared", "gruneisen_parameter": null, "slope_cm-1_per_GPa": null, "kinetic_energy_and_motion": "O 51%, Y 46%"}, {"frequency_cm-1": 319, "symmetry": "B3g", "allowed_in": "Raman", "gruneisen_parameter": null, "slope_cm-1_per_GPa": null, "kinetic_energy_and_motion": "O 95%"}, {"frequency_cm-1": 321, "symmetry": "B3u", "allowed_in": "infrared", "gruneisen_parameter": null, "slope_cm-1_per_GPa": null, "kinetic_energy_and_motion": "O 77%, Y 18%"}, {"frequency_cm-1": 325, "symmetry": "Au", "allowed_in": "neither Raman nor infrared", "gruneisen_parameter": null, "slope_cm-1_per_GPa": null, "kinetic_energy_and_motion": "O 79%"}, {"frequency_cm-1": 341, "symmetry": "Ag", "allowed_in": "Raman", "gruneisen_parameter": null, "slope_cm-1_per_GPa": null, "kinetic_energy_and_motion": "O 75%, Y 25%"}, {"frequency_cm-1": 347, "symmetry": "B3u", "allowed_in": "infrared", "gruneisen_parameter": null, "slope_cm-1_per_GPa": null, "kinetic_energy_and_motion": "O 73%"}, {"frequency_cm-1": 352, "symmetry": "B3g", "allowed_in": "Raman", "gruneisen_parameter": null, "slope_cm-1_per_GPa": null, "kinetic_energy_and_motion": "O 100%"}, {"frequency_cm-1": 352, "symmetry": "B1u", "allowed_in": "infrared", "gruneisen_parameter": null, "slope_cm-1_per_GPa": null, "kinetic_energy_and_motion": "O 97%"}, {"frequency_cm-1": 379, "symmetry": "B2u", "allowed_in": "infrared", "gruneisen_parameter": null, "slope_cm-1_per_GPa": null, "kinetic_energy_and_motion": "O 66%, Ta 27%"}, {"frequency_cm-1": 386, "symmetry": "B2g", "allowed_in": "Raman", "gruneisen_parameter": null, "slope_cm-1_per_GPa": null, "kinetic_energy_and_motion": "O 98%"}, {"frequency_cm-1": 392, "symmetry": "Ag", "allowed_in": "Raman", "gruneisen_parameter": null, "slope_cm-1_per_GPa": null, "kinetic_energy_and_motion": "O 100%"}, {"frequency_cm-1": 395, "symmetry": "B3g", "allowed_in": "Raman", "gruneisen_parameter": null, "slope_cm-1_per_GPa": null, "kinetic_energy_and_motion": "O 100%"}, {"frequency_cm-1": 409, "symmetry": "B2u", "allowed_in": "infrared", "gruneisen_parameter": null, "slope_cm-1_per_GPa": null, "kinetic_energy_and_motion": "O 83%"}, {"frequency_cm-1": 415, "symmetry": "B1g", "allowed_in": "Raman", "gruneisen_parameter": null, "slope_cm-1_per_GPa": null, "kinetic_energy_and_motion": "O 95%"}, {"frequency_cm-1": 446, "symmetry": "Ag", "allowed_in": "Raman", "gruneisen_parameter": null, "slope_cm-1_per_GPa": null, "kinetic_energy_and_motion": "O 100%"}, {"frequency_cm-1": 473, "symmetry": "B3u", "allowed_in": "infrared", "gruneisen_parameter": null, "slope_cm-1_per_GPa": null, "kinetic_energy_and_motion": "O 91%"}, {"frequency_cm-1": 478, "symmetry": "B2u", "allowed_in": "infrared", "gruneisen_parameter": null, "slope_cm-1_per_GPa": null, "kinetic_energy_and_motion": "O 94%"}, {"frequency_cm-1": 480, "symmetry": "B3g", "allowed_in": "Raman", "gruneisen_parameter": null, "slope_cm-1_per_GPa": null, "kinetic_energy_and_motion": "O 96%"}, {"frequency_cm-1": 487, "symmetry": "B1g", "allowed_in": "Raman", "gruneisen_parameter": null, "slope_cm-1_per_GPa": null, "kinetic_energy_and_motion": "O 99%"}, {"frequency_cm-1": 493, "symmetry": "B3u", "allowed_in": "infrared", "gruneisen_parameter": null, "slope_cm-1_per_GPa": null, "kinetic_energy_and_motion": "O 99%"}, {"frequency_cm-1": 501, "symmetry": "B1u", "allowed_in": "infrared", "gruneisen_parameter": null, "slope_cm-1_per_GPa": null, "kinetic_energy_and_motion": "O 95%; stretches Ta–O"}, {"frequency_cm-1": 501, "symmetry": "B1g", "allowed_in": "Raman", "gruneisen_parameter": null, "slope_cm-1_per_GPa": null, "kinetic_energy_and_motion": "O 100%"}, {"frequency_cm-1": 536, "symmetry": "Ag", "allowed_in": "Raman", "gruneisen_parameter": null, "slope_cm-1_per_GPa": null, "kinetic_energy_and_motion": "O 100%"}, {"frequency_cm-1": 556, "symmetry": "Au", "allowed_in": "neither Raman nor infrared", "gruneisen_parameter": null, "slope_cm-1_per_GPa": null, "kinetic_energy_and_motion": "O 97%; stretches Ta–O"}, {"frequency_cm-1": 591, "symmetry": "B2u", "allowed_in": "infrared", "gruneisen_parameter": null, "slope_cm-1_per_GPa": null, "kinetic_energy_and_motion": "O 95%"}, {"frequency_cm-1": 620, "symmetry": "B3u", "allowed_in": "infrared", "gruneisen_parameter": null, "slope_cm-1_per_GPa": null, "kinetic_energy_and_motion": "O 99%"}, {"frequency_cm-1": 634, "symmetry": "B2g", "allowed_in": "Raman", "gruneisen_parameter": null, "slope_cm-1_per_GPa": null, "kinetic_energy_and_motion": "O 100%; stretches Ta–O"}, {"frequency_cm-1": 669, "symmetry": "B1u", "allowed_in": "infrared", "gruneisen_parameter": null, "slope_cm-1_per_GPa": null, "kinetic_energy_and_motion": "O 99%; stretches Ta–O"}, {"frequency_cm-1": 674, "symmetry": "B3g", "allowed_in": "Raman", "gruneisen_parameter": null, "slope_cm-1_per_GPa": null, "kinetic_energy_and_motion": "O 100%; stretches Ta–O"}, {"frequency_cm-1": 700, "symmetry": "B1g", "allowed_in": "Raman", "gruneisen_parameter": null, "slope_cm-1_per_GPa": null, "kinetic_energy_and_motion": "O 100%; stretches Ta–O"}, {"frequency_cm-1": 782, "symmetry": "Ag", "allowed_in": "Raman", "gruneisen_parameter": null, "slope_cm-1_per_GPa": null, "kinetic_energy_and_motion": "O 100%; stretches Ta–O"}, {"frequency_cm-1": 886, "symmetry": "B3g", "allowed_in": "Raman", "gruneisen_parameter": null, "slope_cm-1_per_GPa": null, "kinetic_energy_and_motion": "O 99%; stretches Ta–O"}], "bulk_modulus_GPa": 172, "percent_change_of_axes_for_1_percent_of_volume": {"a": 0.42, "b": 0.32, "c": 0.26}}, "ground_state": {"method": "r²SCAN", "program": "dft", "energy_above_hull_meV_per_atom": 0, "magnetic_order": "none"}, "notes_on_the_results": {"notes": ["An imaginary frequency means that in r²SCAN the crystal would distort along that vibration. Moving the atoms along the vibration at 69i cm⁻¹ would lower the space group to C222_1.", "No shift counts as a value, since the structure is unstable as calculated.", "Its harmonic spectrum, by frozen waves, has a mode of 69i cm⁻¹ at Γ, so the crystal may distort at 0 K, and all of this is for the undistorted structure."]}, "run_times": {"this_property": ["r²SCAN relaxation in a fixed cell, 6 runs (22 atoms, 128 k-points): from 11 s (1 step) to 22 s (5 steps) on 16 vCPUs (AMD EPYC), summing to 1.7 min.", "r²SCAN DFPT Γ-point phonons with their ground state, 3 runs (22 atoms, 36 k-points): 39 to 69 s each on 16 vCPUs (AMD EPYC), summing to 2.7 min.", "Together these used 70 vCPU-minutes."]}}